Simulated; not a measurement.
{"formula": "SrAgW2O8", "space_group": "P-1", "property": "band gap", "method": {"name": "HSE06, without phonons or spin–orbit coupling, but for the values that name the coupling", "program": "dft", "known_error": "We have no test on such magnets, and in our tests on 44 magnetic insulators of 3d metals HSE06 missed the measured gap by 0.7 eV on average."}, "notes": ["Whether the gap is direct is judged in the zone of the magnetic cell, which is twice as large as the crystal's primitive cell and folds its bands.", "That is with the moments along c, and is only an estimate, since a magnet's band edges may be other states in the two methods.", "The remaining notes are on the crystal's structure and ground state.", "r²SCAN can choose the wrong magnetic order, or give one to a crystal that really has none."], "structure": {"cell": {"a": 4.992, "b": 6.269, "c": 6.239, "alpha": 68.28, "beta": 89.06, "gamma": 69.02}, "sites": [["Ag", "1a", 0, 0, 0], ["Sr", "1f", 0.5, 0, 0.5], ["W", "2i", 0.2526, 0.4841, 0.831], ["O", "2i", 0.1312, 0.3187, 0.1751], ["O", "2i", 0.2343, 0.2253, 0.7769], ["O", "2i", 0.2946, 0.6813, 0.5599], ["O", "2i", 0.3541, 0.6919, -0.0003]], "relaxed_in": "r²SCAN", "starting_structure": "a calculated one from the Alexandria database"}, "values": {"band_gap_eV": 1.64, "gap_type": "indirect", "least_direct_gap_eV": 1.89, "band_gap_with_spin_orbit_eV": 1.64, "sizes_of_the_largest_moments_within_atomic_spheres_μB": {"Ag": 0.49}}, "ground_state": {"method": "r²SCAN", "program": "dft", "energy_above_hull_meV_per_atom": 41, "band_gap_eV": 0.42, "band_gap_with_spin_orbit_eV": 0.42, "magnetic_order": "antiferromagnetic"}, "notes_on_the_results": {"notes": ["Spin–orbit coupling doesn't change the gap in r²SCAN on this structure, and so is taken not to change HSE06's."]}, "run_times": {"this_property": ["HSE06 single point with band energies (24 atoms, 24 k-points, bands at 7 k-points, spin-polarised): 58 s on 16 vCPUs (AMD EPYC)."]}}